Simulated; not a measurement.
{"formula": "AgSbSeS", "space_group": "R3m", "property": "phonon spectrum", "method": {"name": "harmonic phonons by finite displacements in r²SCAN+rVV10", "program": "Our DFT code for the forces and phonopy 4.13 for the interpolation, with our own scripts for the force constants and sums", "known_error": "In our tests of r²SCAN, 11 of 136 crystals with a measured structure had an imaginary mode, and in 7 crystals whose lowest mode was at 20i to 73i cm⁻¹, VASP's lay within 9 cm⁻¹ of it."}, "notes": ["The force constants are from frozen waves at 8 distinct wavevectors, on a superlattice that is at least 15 Å across.", "The LO–TO splitting is from Born charges and ε∞ found by perturbation theory in our DFT code with r²SCAN.", "The optical frequencies at Γ are without the shift of the longitudinal modes.", "The zone's boundary is listed only where a wave doubles the cell.", "A negative frequency is an imaginary one.", "Wavevectors q are in the reciprocal axes of the conventional cell.", "The values leave out spin–orbit coupling.", "The remaining notes are on the crystal's structure and ground state.", "r²SCAN+rVV10 puts Cu's and Ag's filled d levels too high, so such a compound's gap is typically 0.6 to 1.1 eV too narrow, and can close.", "With spin–orbit coupling a gap in r²SCAN+rVV10 is usually too narrow, so it needn't be nearer the real one than the gap without."], "caution": "Some of these results are doubtful; see the notes after them.", "structure": {"cell": {"a": 4.585, "c": 17.434}, "sites": [["Ag", "3a", 0, 0, 0], ["Sb", "3a", 0, 0, 0.4993], ["Se", "3a", 0, 0, 0.3542], ["S", "3a", 0, 0, 0.8477]], "relaxed_in": "r²SCAN+rVV10", "starting_structure": "a calculated one from the Alexandria database"}, "values": {"has_imaginary_modes": true, "most_imaginary_frequency_cm-1": -108, "most_imaginary_at": "q = (1/4, 1/4, 3/2)", "highest_frequency_cm-1": 251, "optical_frequencies_at_gamma_cm-1": [46, 46, 75, 137, 137, 183, 183, 187, 237], "highest_longitudinal_frequency_at_gamma_cm-1": 250, "frequencies_at_zone_boundary_cm-1": {"q = (0, 1/2, 1)": [-49, 32, 33, 52, 82, 92, 128, 140, 152, 190, 200, 244], "q = (1/2, 0, 1/2)": [-28, 35, 48, 59, 79, 90, 128, 149, 151, 195, 212, 236], "q = (0, 0, 3/2)": [25, 25, 48, 48, 63, 68, 139, 139, 185, 185, 195, 251]}, "dispersion_cm-1": {"(ζ, 0, 0)": {"ζ = 0": [0, 0, 0, 46, 46, 75, 137, 142, 183, 187, 237, 240], "ζ = 3/8*": [-21, 37, 40, 60, 85, 108, 119, 147, 150, 192, 215, 237], "ζ = 3/4": [26, 40, 45, 61, 72, 97, 143, 144, 155, 188, 208, 246], "ζ = 9/8*": [14, 35, 47, 52, 65, 72, 140, 140, 179, 185, 205, 249], "ζ = 3/2": [-49, 32, 33, 52, 82, 92, 128, 140, 152, 190, 200, 244]}, "(ζ, ζ, 0)": {"ζ = 0": [0, 0, 0, 46, 46, 75, 137, 142, 183, 187, 237, 240], "ζ = 1/6*": [10, 36, 45, 63, 76, 98, 133, 147, 148, 190, 223, 238], "ζ = 1/4": [-104, 35, 45, 57, 72, 90, 130, 145, 152, 193, 222, 242], "ζ = 1/3*": [-149, 36, 44, 54, 68, 96, 138, 141, 153, 193, 220, 248], "ζ = 1/2": [-49, 32, 33, 52, 82, 92, 128, 140, 152, 190, 200, 244]}, "(0, 0, ζ)": {"ζ = 0": [0, 0, 0, 46, 46, 77, 137, 137, 183, 183, 202, 250], "ζ = 3/8*": [6, 6, 23, 47, 47, 76, 138, 138, 183, 183, 201, 250], "ζ = 3/4*": [14, 14, 43, 48, 48, 73, 138, 138, 184, 184, 199, 251], "ζ = 9/8*": [22, 22, 48, 48, 57, 70, 138, 138, 185, 185, 196, 251], "ζ = 3/2": [25, 25, 48, 48, 63, 68, 139, 139, 185, 185, 195, 251]}}, "density_of_states": {"bin_width_cm-1": 20, "percent_of_modes": [2, 10, 15, 8, 8, 2, 8, 16, 1, 9, 7, 3, 7], "percent_imaginary": 5.5}, "mean_frequency_cm-1": null, "zero_point_energy_meV_per_atom": null, "vibrational_entropy_J_per_K_mol_atoms": null, "isochoric_heat_capacity_J_per_K_mol_atoms": null}, "ground_state": {"method": "r²SCAN+rVV10", "program": "our DFT code", "energy_above_hull_meV_per_atom": 124, "magnetic_order": "none"}, "notes_on_the_results": {"notes": ["There are imaginary modes at 5 of the 8 wavevectors that were calculated. The lowest calculated mode is 108i cm⁻¹ at q = (1/4, 1/4, 3/2). It has 98% of its kinetic energy on S, and moves the atoms mostly perpendicular to c. S moves furthest. So the crystal would distort at 0 K, unless zero-point motion prevents it. Heat can make such a structure stable, which harmonic phonons can't show. The interpolation between the waves goes down to 149i cm⁻¹, which may be its own error.", "The sums over the modes don't count as values, since they need every mode to be real. With every imaginary mode, which is 5.5% of all, taken as a real one of the same size, the sums over the zone give a mean frequency of 119 cm⁻¹, a zero-point energy of 22.2 meV per atom, and at 298 K an entropy of 44.8 and a heat capacity of 24.1 J/(K·mol of atoms).", "The dispersion's lines are in the reciprocal axes of the conventional cell, and run from Γ up to the wave that doubles the primitive cell. A point with * is interpolated, which is least sure for the lowest branches, and can make a real mode imaginary. At ζ = 0 the longitudinal modes have their shift for that direction. A mode with * that lies below the lowest calculated one may be the interpolation's own error. Here the interpolation may well make the lowest modes too soft.", "The remaining notes are on the crystal's structure and ground state.", "Another structure of this formula, one from the Materials Project in space group P4/mmm, lies 33 meV per atom below the crystal."]}, "run_times": {"this_property": ["Our DFT code, r²SCAN+rVV10 single point, 9 runs (4 atoms, 256 k-points): 10 to 22 s each on 4 vCPUs (AMD EPYC), summing to 2.5 min.", "Our DFT code, r²SCAN+rVV10 single point, 49 runs: from 8 s (8 atoms, 128 k-points) to 21 s (16 atoms, 64 k-points) on 16 vCPUs (AMD EPYC), summing to 12 min.", "Our DFT code, r²SCAN DFPT permittivity and Born charges with their ground state (4 atoms, 245 k-points, further k-points of its own for the field's response): 44 s on 4 vCPUs (AMD EPYC).", "phonopy, phonon spectrum and thermal properties from given force constants (4 atoms): 1 s on 4 vCPUs (AMD EPYC).", "phonopy, phonon density of states from given force constants (4 atoms): 1 s on 4 vCPUs (AMD EPYC).", "phonopy, phonon dispersion from given force constants (4 atoms): 2 s on 4 vCPUs (AMD EPYC).", "Together these used 3.4 vCPU-hours."]}}